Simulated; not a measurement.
{"material": "amorphous SiO₂/largely crystalline HfO₂ with an oxide layer of 75% Be and 25% Mg", "family": "dipole layers between amorphous silica and largely crystalline hafnia", "design": {"dopant": "Be", "codopant": "Mg", "share": 25}, "added_cations_1e14_per_cm2": {"Be": 5.44, "Mg": 1.81}, "method": "Learned potentials made this structure. NEP89 quenched the two films, and PET-MAD relaxed them, and then, with every mass set to 25 u, melted the middle of the stack at 5000 K, held it at 3200 K for 4.5 ps, cooled it to 1400 K in 9 ps and then to 100 K, and relaxed it. r²SCAN at 500 eV (PAW, Γ point, dipole correction) then relaxed it for up to 12 steps, towards 0.12 eV/Å. Atoms tagged 0 stayed where the potentials put them, and those tagged 2 moved as one body. The undoped stacks' and crystalline oxides' values were calculated beforehand in the DFT code, with the same PAW files. A threshold shift is the vacuum step of a blank, which is the same stack with a layer of HfO₂, less this stack's.", "check_against_measurements": "This method missed its check: for six elements, differences between mean shifts were 0.32 V off, where 0.25 was allowed and predicting no change gives 0.44. That supports a large change's direction, and not its size. The other quantities are unchecked. No measured shift was compared for Be.", "limits": "There is no silicon channel, gate metal or fixed charge, and the layer was put at the interface by hand. The potentials have no explicit long-range electrostatics. PET-MAD's energies favour large dipoles more than r²SCAN's do, so it probably exaggerates differences between layers. The slab's free faces can set its gap. The melt's height is fixed by an assumed volume for each oxide, which the added thickness mostly repeats.", "note": "This is one small glass. Its step scatters from glass to glass by 0.6 to 1.2 V, depending on the layer, so only the mean of many is a prediction. A state's shares are as the DFT code divides it among the atoms, and another division would give other shares.", "zero_of_the_shifts": "The blank only adds HfO₂ to HfO₂, which should shift nothing, yet its vacuum step lies 0.26 ± 0.05 V from that of the stack with no layer, for an unknown cause. So the zero of these shifts is unsure by about that much, and those from the blank were mostly more negative than the measured ones.", "threshold_shift_of_all_cells_V": {"mean": 0.016, "standard_error": 0.08, "cells": 127, "mean_from_the_stack_with_no_layer": 0.277}, "r2SCAN": {"vacuum_step_hafnia_less_silica_eV": 0.057, "slab_gap_eV": 3.994, "highest_filled_state_shares": {"O": 0.94, "Si": 0.0, "Hf": 0.05, "Be": 0.0, "Mg": 0.0}, "lowest_empty_state_shares": {"O": 0.53, "Si": 0.1, "Hf": 0.34, "Be": 0.02, "Mg": 0.01}, "threshold_shift_V": -1.984, "largest_force_left_eV_per_angstrom": 0.119, "dopants": {"Be": {"effective_coordination_number": 3.21, "oxygen_bond_angstrom": 1.58, "share_of_its_oxygens_on_Si": 0.56, "share_of_its_oxygens_on_Hf": 0.56}, "Mg": {"effective_coordination_number": 4.4, "oxygen_bond_angstrom": 2.022, "share_of_its_oxygens_on_Si": 0.33, "share_of_its_oxygens_on_Hf": 0.89}}, "Si_O_Si_bridges": 41, "oxygens_on_one_Si": 14, "O_O_bonds": 0}, "structure_from_the_learned_potentials": {"cell_angstrom": [10.5, 10.5, 27.0], "elements": "O O O O Si O O Si Si Si O O Si O O O O Si Si O O O O O Si Si O Si O O O O O Si Si Si O Si Si Si Si O O O O O O Si O O O O O O O O O O Si Si Si O O Si O O Si O O O Si O O O O O Hf O O Hf O O O O Hf O O O O O O O Hf O Hf O Hf O O Hf O O Hf Hf Hf Hf O Hf Hf O O Hf O O Hf O O O O O O Hf Hf O Hf O O O O O Hf Hf Hf O O Hf O Hf O O Hf O O O O Be O O O O Be Be Be O O Be O Mg Mg Be", "tags": "1011010000011000100100010110010101111111100011011001010111101110100100012111122221221221111122111222111211122112121221212111211212122222122112221111111111111111", "positions_angstrom": [[2.492, 7.77, 9.113], [8.428, 9.501, 7.174], [1.257, 2.481, 9.34], [5.274, 6.158, 12.543], [6.46, 1.243, 5.698], [9.046, 8.644, 11.648], [7.334, 5.438, 5.414], [0.918, 10.482, 6.212], [5.293, 10.36, 7.942], [8.407, 6.592, 5.873], [3.147, 2.494, 5.781], [5.688, 5.318, 14.878], [7.908, 9.286, 10.649], [2.041, 4.934, 5.751], [6.105, 4.55, 7.664], [6.341, 0.931, 7.29], [5.41, 0.163, 9.563], [0.314, 2.493, 8.024], [7.405, 8.448, 7.87], [1.988, 10.242, 9.781], [0.814, 1.424, 6.934], [8.409, 8.034, 5.042], [5.873, 8.886, 7.481], [5.093, 5.242, 9.876], [0.693, 5.272, 6.618], [5.805, 1.242, 13.506], [5.42, 1.467, 11.904], [3.574, 0.929, 5.826], [9.287, 2.164, 8.418], [4.867, 2.697, 9.482], [3.861, 0.274, 7.301], [3.737, 9.805, 11.816], [2.281, 0.068, 5.314], [1.514, 9.059, 8.86], [1.857, 6.32, 14.777], [1.768, 5.233, 11.804], [7.306, 7.194, 13.719], [1.205, 6.771, 9.339], [8.755, 1.678, 9.891], [5.775, 6.717, 14.002], [2.249, 10.159, 11.437], [7.872, 6.982, 7.365], [10.147, 10.115, 5.263], [5.003, 0.852, 5.028], [6.688, 9.465, 11.664], [0.2, 8.162, 9.537], [0.218, 3.897, 7.283], [5.734, 1.633, 10.336], [1.674, 1.149, 11.743], [9.927, 5.966, 5.848], [1.153, 6.205, 7.846], [4.911, 7.804, 10.564], [7.592, 0.254, 5.037], [1.172, 8.928, 11.881], [3.555, 4.084, 7.791], [7.256, 2.174, 10.166], [2.979, 5.946, 15.932], [2.117, 7.848, 14.319], [0.946, 2.345, 10.947], [6.264, 4.364, 6.032], [4.666, 6.322, 11.032], [8.676, 0.065, 10.002], [0.762, 5.96, 10.667], [4.898, 4.13, 8.705], [9.815, 2.209, 11.011], [6.743, 2.852, 5.583], [3.355, 4.049, 6.166], [1.493, 3.675, 11.656], [0.94, 9.397, 7.416], [4.732, 4.597, 5.477], [8.635, 9.6, 5.565], [7.569, 8.312, 9.444], [4.488, 9.654, 20.157], [8.241, 8.026, 18.178], [0.52, 6.154, 15.728], [3.124, 0.793, 18.282], [9.632, 4.461, 16.332], [7.257, 0.908, 21.917], [1.959, 9.652, 19.951], [0.717, 2.655, 21.539], [7.256, 7.91, 21.928], [5.493, 6.621, 17.191], [7.256, 4.403, 21.923], [4.813, 4.408, 21.965], [3.926, 1.149, 16.382], [4.813, 7.902, 21.968], [4.492, 2.657, 20.152], [3.068, 7.863, 18.271], [8.149, 0.976, 18.465], [8.533, 4.377, 18.3], [3.28, 4.656, 18.243], [2.434, 2.393, 16.274], [5.962, 2.655, 21.546], [9.735, 9.654, 20.16], [4.688, 4.711, 16.805], [5.079, 8.009, 14.76], [7.112, 2.702, 17.786], [4.815, 0.907, 21.968], [7.208, 6.163, 19.968], [5.96, 9.654, 21.549], [2.964, 9.656, 16.218], [6.045, 4.468, 18.227], [7.405, 9.886, 17.52], [0.711, 6.155, 21.542], [1.259, 2.432, 17.866], [1.587, 9.646, 17.869], [7.643, 3.656, 16.12], [3.374, 7.905, 20.437], [5.956, 6.156, 21.549], [0.666, 4.469, 17.776], [1.428, 10.129, 14.076], [8.621, 7.906, 20.45], [0.131, 9.72, 16.299], [7.206, 9.656, 19.964], [7.261, 6.109, 17.908], [4.49, 6.157, 20.149], [10.069, 4.409, 21.97], [5.542, 9.765, 16.698], [2.01, 7.908, 21.915], [10.069, 2.445, 16.481], [9.737, 6.158, 20.156], [1.83, 6.139, 17.853], [8.659, 1.957, 15.012], [0.519, 0.725, 18.365], [3.376, 4.406, 20.434], [7.396, 1.1, 16.29], [9.321, 0.313, 14.087], [1.963, 2.657, 19.951], [0.531, 7.754, 17.836], [2.01, 4.402, 21.908], [8.16, 9.013, 13.612], [3.378, 0.905, 20.434], [8.624, 4.407, 20.449], [10.07, 0.906, 21.968], [9.739, 2.659, 20.156], [0.715, 9.652, 21.541], [9.266, 3.871, 14.377], [8.627, 0.906, 20.446], [2.01, 0.903, 21.905], [8.503, 6.192, 16.305], [9.707, 7.878, 16.237], [1.96, 6.161, 19.955], [10.068, 7.903, 21.972], [7.212, 2.661, 19.962], [6.966, 2.371, 13.765], [5.823, 9.368, 15.148], [3.126, 5.841, 11.269], [4.505, 1.291, 14.443], [7.976, 8.955, 15.738], [10.016, 8.258, 14.15], [0.946, 8.717, 13.485], [2.395, 9.299, 14.871], [5.049, 9.151, 11.247], [5.179, 2.632, 16.925], [1.62, 5.517, 13.393], [0.114, 10.279, 14.836], [6.448, 10.267, 14.001], [4.316, 8.127, 16.75], [7.27, 4.294, 14.291], [10.447, 8.499, 11.084]]}, "structure_after_r2SCAN": {"cell_angstrom": [10.5, 10.5, 27.0], "elements": "O O O O Si O O Si Si Si O O Si O O O O Si Si O O O O O Si Si O Si O O O O O Si Si Si O Si Si Si Si O O O O O O Si O O O O O O O O O O Si Si Si O O Si O O Si O O O Si O O O O O Hf O O Hf O O O O Hf O O O O O O O Hf O Hf O Hf O O Hf O O Hf Hf Hf Hf O Hf Hf O O Hf O O Hf O O O O O O Hf Hf O Hf O O O O O Hf Hf Hf O O Hf O Hf O O Hf O O O O Be O O O O Be Be Be O O Be O Mg Mg Be", "tags": "1011010000011000100100010110010101111111100011011001010111101110100100012111122221221221111122111222111211122112121221212111211212122222122112221111111111111111", "positions_angstrom": [[2.472, 7.794, 9.103], [8.428, 9.501, 7.174], [1.257, 2.528, 9.334], [5.04, 6.287, 12.532], [6.46, 1.243, 5.698], [9.017, 8.661, 11.601], [7.334, 5.438, 5.414], [0.918, 10.482, 6.212], [5.293, 10.36, 7.942], [8.407, 6.592, 5.873], [3.147, 2.494, 5.781], [5.594, 5.486, 14.824], [7.9, 9.302, 10.605], [2.041, 4.934, 5.751], [6.105, 4.55, 7.664], [6.341, 0.931, 7.29], [5.414, 0.168, 9.549], [0.314, 2.493, 8.024], [7.405, 8.448, 7.87], [1.993, 10.299, 9.737], [0.814, 1.424, 6.934], [8.409, 8.034, 5.042], [5.873, 8.886, 7.481], [5.077, 5.238, 9.886], [0.693, 5.272, 6.618], [5.725, 1.409, 13.45], [5.342, 1.532, 11.842], [3.574, 0.929, 5.826], [9.287, 2.164, 8.418], [4.876, 2.687, 9.424], [3.861, 0.274, 7.301], [3.714, 9.821, 11.779], [2.281, 0.068, 5.314], [1.514, 9.091, 8.86], [1.76, 6.54, 14.684], [1.699, 5.321, 11.748], [7.194, 7.287, 13.55], [1.176, 6.801, 9.328], [8.755, 1.68, 9.885], [5.665, 6.882, 13.942], [2.243, 10.226, 11.396], [7.872, 6.982, 7.365], [10.147, 10.115, 5.263], [5.003, 0.852, 5.028], [6.676, 9.529, 11.608], [0.183, 8.211, 9.506], [0.218, 3.897, 7.283], [5.729, 1.646, 10.305], [1.732, 1.235, 11.7], [9.927, 5.966, 5.848], [1.153, 6.205, 7.846], [4.899, 7.848, 10.481], [7.592, 0.254, 5.037], [1.115, 9.046, 11.831], [3.555, 4.084, 7.791], [7.258, 2.174, 10.163], [2.869, 6.15, 15.823], [2.006, 8.07, 14.242], [0.942, 2.404, 10.941], [6.264, 4.364, 6.032], [4.585, 6.381, 10.968], [8.671, 0.065, 9.938], [0.648, 6.025, 10.647], [4.898, 4.13, 8.705], [9.819, 2.2, 11.002], [6.743, 2.852, 5.583], [3.355, 4.049, 6.166], [1.431, 3.757, 11.648], [0.94, 9.397, 7.416], [4.732, 4.597, 5.477], [8.635, 9.6, 5.565], [7.556, 8.294, 9.435], [4.376, 9.927, 20.021], [8.155, 8.282, 18.027], [0.397, 6.396, 15.59], [2.998, 1.08, 18.146], [9.538, 4.69, 16.186], [7.145, 1.181, 21.781], [1.847, 9.925, 19.815], [0.605, 2.928, 21.403], [7.145, 8.183, 21.792], [5.34, 6.843, 17.102], [7.145, 4.676, 21.787], [4.702, 4.681, 21.829], [3.834, 1.39, 16.264], [4.702, 8.175, 21.832], [4.38, 2.93, 20.016], [2.944, 8.126, 18.137], [8.065, 1.246, 18.339], [8.422, 4.633, 18.155], [3.159, 4.89, 18.133], [2.413, 2.72, 16.143], [5.85, 2.928, 21.41], [9.624, 9.927, 20.024], [4.563, 4.903, 16.689], [5.052, 8.195, 14.709], [7.032, 2.946, 17.653], [4.703, 1.18, 21.832], [7.096, 6.436, 19.832], [5.849, 9.927, 21.413], [2.828, 9.919, 16.112], [5.948, 4.697, 18.077], [7.314, 10.148, 17.439], [0.6, 6.428, 21.406], [1.202, 2.711, 17.723], [1.432, 9.91, 17.75], [7.588, 3.838, 15.967], [3.262, 8.178, 20.301], [5.844, 6.429, 21.413], [0.558, 4.727, 17.641], [1.246, 10.325, 14.008], [8.509, 8.179, 20.314], [-0.133, 9.972, 16.223], [7.095, 9.929, 19.828], [7.12, 6.348, 17.776], [4.379, 6.43, 20.013], [9.957, 4.682, 21.834], [5.458, 10.007, 16.655], [1.898, 8.181, 21.779], [10.029, 2.692, 16.308], [9.625, 6.431, 20.02], [1.726, 6.392, 17.742], [8.597, 2.171, 14.875], [0.423, 1.017, 18.219], [3.265, 4.679, 20.298], [7.351, 1.297, 16.15], [9.148, 0.475, 13.936], [1.852, 2.93, 19.815], [0.413, 7.991, 17.695], [1.898, 4.675, 21.772], [8.004, 9.166, 13.491], [3.267, 1.178, 20.298], [8.513, 4.68, 20.312], [9.958, 1.179, 21.832], [9.628, 2.932, 20.02], [0.604, 9.925, 21.405], [9.183, 4.108, 14.22], [8.515, 1.179, 20.31], [1.898, 1.176, 21.769], [8.365, 6.406, 16.171], [9.544, 8.085, 16.159], [1.849, 6.434, 19.819], [9.956, 8.176, 21.836], [7.1, 2.934, 19.826], [6.878, 2.56, 13.642], [5.957, 9.489, 15.172], [3.018, 5.899, 11.065], [4.401, 1.535, 14.334], [7.682, 9.095, 15.582], [9.881, 8.472, 14.089], [0.811, 8.907, 13.436], [2.267, 9.542, 14.774], [5.023, 9.184, 11.204], [5.116, 2.829, 16.819], [1.602, 5.704, 13.305], [-0.1, 10.426, 14.727], [6.338, 10.437, 13.912], [4.214, 8.384, 16.648], [7.2, 4.516, 14.145], [10.415, 8.545, 11.049]]}, "run_times": ["melt and quench of 2 cells with the learned potential PET-MAD, 64 runs (160 atoms): 1,995 to 9,053 s each on 4 vCPUs (AMD EPYC, Intel Xeon).", "r²SCAN relaxation, 128 runs (160 atoms): 138 to 1,126 s each on 16 vCPUs (AMD EPYC, Intel Xeon).", "HSE06 single point, 4 runs (160 atoms): 583 to 738 s each on 16 vCPUs (Intel Xeon)."]}